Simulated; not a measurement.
{"formula": "La2MgPdO6", "space_group": "P2_1/c", "property": "lattice thermal conductivity", "of": {"temperature_K": 300}, "method": {"name": "the phonons' Boltzmann equation with three-phonon, four-phonon and isotope scattering, and wave-like tunnelling between branches, on forces from r²SCAN", "program": "The DFT code, phono3py 4.13 and FourPhonon 1.3, with our own scripts for the force constants", "known_error": "In our test of r²SCAN near 300 K on 44 crystals that are bonded in three dimensions, it lay typically 13% above single crystals' measured values and 50% above polycrystals', and one in ten was off by a factor of 2."}, "notes": ["The crystal is taken as perfectly ordered, and any mixing of its elements on one kind of site, as in a solid solution, would usually lower the conductivity, and greatly if their masses differ widely.", "The conductivity is a mean over directions, for the perfect lattice as it is at 0 K, whether or not that survives to this temperature.", "The force constants were fitted to the forces in 70 randomly displaced supercells, with Born charges found by perturbation theory with r²SCAN.", "The strongest bonds set the cubic forces' share, which says little of a loosely held atom.", "The carriers' medians are weighted by the heat that each mode carries, and that of the free path needn't be the product of the other two. These medians follow whichever modes still carry the heat, so more scattering can raise them.", "Branches are counted from the lowest at each wavevector.", "The phonons' mesh has 405 wavevectors, and a listed mode's share of the heat is that of all its equivalent wavevectors together. The modes nearest Γ also stand for the longer waves that the mesh misses, so their shares, and those of the lowest frequencies, depend on the mesh.", "Tunnelling between branches is in the conductivity, and is left out of the shares of the heat and of the medians.", "Wavevectors q are in the reciprocal axes of the conventional cell.", "The remaining notes are on the crystal's structure and ground state.", "In our tests on compounds of Rh, Ir, Pd, Pt or Au with oxygen or a halogen, the gap in r²SCAN was typically 30 to 50% narrower than HSE06's, which may itself be too wide."], "values": {"conductivity_W_per_m_K": 4.7, "conductivity_by_axis_W_per_m_K": {"a": 5.0, "b": 4.1, "c": 5.0}, "principal_conductivities_W_per_m_K": [4.1, 4.7, 5.1], "isotopically_pure_conductivity_W_per_m_K": 4.7, "conductivity_in_100_nm_grains_W_per_m_K": 3.0, "conductivity_by_axis_within_one_100_nm_grain_W_per_m_K": {"a": 3.0, "b": 2.9, "c": 3.0}, "frequency_below_which_heat_is_carried_in_100_nm_grains_cm-1": {"50%": 64, "90%": 272}, "percent_of_heat_by_the_lowest_three_branches_in_100_nm_grains": 69, "lattice_thermal_diffusivity_mm2_per_s": 1.7, "isochoric_heat_capacity_MJ_per_m3_K": 2.67, "heat_carriers": {"median_free_path_nm": 56, "median_speed_km_per_s": 3.0, "median_lifetime_ps": 17, "percent_of_heat_capacity_that_carries_half_the_heat": 0.37}, "frequency_below_which_heat_is_carried_cm-1": {"50%": 53, "90%": 138}, "percent_of_heat_by_frequency_cm-1": {"0 to 50": 45, "50 to 100": 40, "100 to 150": 5, "150 to 200": 3, "200 to 250": 1, "250 to 300": 1, "300 to 350": 1, "over 350": 4}, "percent_of_heat_by_branch": {"1": 27, "2": 26, "3": 27, "4": 2, "5": 3, "6": 1, "7 to 60": 14}, "modes_that_carry_the_most_heat": [{"branch": 3, "at": "q = (1/9, 0, −1/5)", "equivalent_wavevectors": 2, "frequency_cm-1": 47, "speed_km_per_s": 5.9, "lifetime_ps": 41, "percent_of_heat": 5.0}, {"branch": 3, "at": "q = (1/9, 0, 0)", "equivalent_wavevectors": 2, "frequency_cm-1": 49, "speed_km_per_s": 5.7, "lifetime_ps": 32, "percent_of_heat": 4.0}, {"branch": 3, "at": "q = (1/9, 1/9, −1/5)", "equivalent_wavevectors": 4, "frequency_cm-1": 61, "speed_km_per_s": 5.5, "lifetime_ps": 20, "percent_of_heat": 3.6}, {"branch": 3, "at": "q = (1/9, 1/9, 0)", "equivalent_wavevectors": 4, "frequency_cm-1": 62, "speed_km_per_s": 5.4, "lifetime_ps": 17, "percent_of_heat": 3.0}, {"branch": 3, "at": "q = (0, 0, 1/5)", "equivalent_wavevectors": 2, "frequency_cm-1": 53, "speed_km_per_s": 5.9, "lifetime_ps": 21, "percent_of_heat": 2.8}, {"branch": 3, "at": "q = (0, 1/9, 1/5)", "equivalent_wavevectors": 4, "frequency_cm-1": 62, "speed_km_per_s": 5.1, "lifetime_ps": 18, "percent_of_heat": 2.7}, {"branch": 3, "at": "q = (0, 1/9, 0)", "equivalent_wavevectors": 2, "frequency_cm-1": 36, "speed_km_per_s": 5.0, "lifetime_ps": 33, "percent_of_heat": 2.6}, {"branch": 1, "at": "q = (1/9, 0, −1/5)", "equivalent_wavevectors": 2, "frequency_cm-1": 26, "speed_km_per_s": 3.3, "lifetime_ps": 54, "percent_of_heat": 2.1}], "heat_capacity_weighted_anharmonic_linewidth_percent_of_frequency": 2.2, "cubic_forces_at_classical_thermal_displacements_percent_of_harmonic": 15, "four_phonon_percent_of_heat_carrying_phonons_scattering": 5, "tunnelling_percent_of_conductivity": 8}, "structure": {"cell": {"a": 5.579, "b": 5.611, "c": 9.656, "beta": 125.22}, "sites": [["La", "4e", 0.2581, 0.0384, 0.7499], ["Mg", "2a", 0, 0, 0], ["Pd", "2d", 0.5, 0, 0.5], ["O", "4e", 0.1731, 0.017, 0.253], ["O", "4e", 0.2588, 0.71, 0.0429], ["O", "4e", 0.3346, 0.2156, 0.0433]], "relaxed_in": "r²SCAN", "starting_structure": "a calculated one from the Alexandria database"}, "ground_state": {"method": "r²SCAN", "program": "dft", "energy_above_hull_meV_per_atom": 0, "magnetic_order": "none"}, "notes_on_the_results": {"notes": ["The direction of the lowest principal value lies along b.", "The conductivity would be 5% higher without four-phonon scattering, and unchanged in the relaxation-time approximation.", "Our own correction for the longest sound waves, which phono3py's mesh samples poorly, gives 18% of the conductivity.", "The grains' walls are taken to scatter every phonon. The conductivity in grains includes 0.38 W/(m K) of tunnelling, which was calculated again with the walls' scattering added to the modes' widths. The values by axis within one grain include tunnelling.", "Tunnelling isn't calculated again for the mean values without four-phonon scattering and with one isotope of each element, but is held at 0.38 W/(m K).", "By the fitted force constants, the lowest optical mode at Γ is 84 cm⁻¹, with 91% of its kinetic energy on La; and the lowest mode of the waves that double the cell, at q = (0, 0, 1/2), is 64 cm⁻¹, with 72% of its kinetic energy on La, 13% on O and 11% on Pd. A mode can be low because its atoms are heavy, so these shares needn't show which atom is held most loosely.", "A separate calculation of its harmonic spectrum, by frozen waves, found no imaginary mode at its own wavevectors."]}, "run_times": {"this_property": ["Drawing of randomly displaced supercells: 2 s on 4 vCPUs (Intel Xeon).", "r²SCAN single point, 41 runs: from 18 s (80 atoms, 4 k-points) to 3.2 min (100 atoms, 2×2×2 k-mesh) on 4 vCPUs, summing to 33 min.", "r²SCAN single point, 33 runs: from 6 s (80 atoms, 4 k-points) to 41 s (100 atoms, 6 k-points) on 16 vCPUs, summing to 12 min.", "r²SCAN DFPT permittivity and Born charges with their ground state (20 atoms, 75 k-points, further k-points of its own for the field's response): 73 s on 16 vCPUs (Intel Xeon).", "phono3py and FourPhonon, phonon Boltzmann transport with three-phonon scattering and randomly sampled four-phonon processes, after a fit of force constants to given forces (20 atoms, 405 three-phonon q-points): 7.0 min on 16 vCPUs (AMD EPYC).", "Together these used 7.4 vCPU-hours."]}}